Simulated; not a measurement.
{"series": "Loss of X from GaEtX2 as a radical, in the gas", "what_changes": "the ligand X", "about": "These values are gathered from the members' own records, and the series may have further members that aren't given here. A pair of members is compared in the methods that have both. The methods disagree on it if two put it in opposite orders, each by more than any stated margin, and it's otherwise too close to tell if one is within that margin. Signs are counted likewise. A percentage is null where the mean size is within the margin. Agreement between methods doesn't show that they're right.", "quantities": [{"quantity": "the reaction's enthalpy at 298 K, in kJ/mol", "methods_and_checks": ["Single points, in Gaussian bases, on PBE0-D3(BJ) structures, with shared vibrational and spin–orbit terms. CCSD(T) is in a triple-zeta basis, with MP2's correction to quadruple zeta. A member may never have been made. The check that follows covers only the members that are marked as within it. On 36 measured main-group bond enthalpies (nearly all to H, halogens or alkyls, and none of them to Ga or In), ωB97M-V is off by a mean of 10 kJ/mol (3.1%), and passes the marks that were set beforehand."], "members": [{"member": "GaH2Et (X = H)", "ωB97M-V": 335.7, "PBE0-D3(BJ)": 321.8, "r²SCAN-D4": 325.6, "ωB97M(2)": 337.7, "CCSD(T)": 339.6}, {"member": "GaMe2Et (X = Me)", "ωB97M-V": 316.7, "PBE0-D3(BJ)": 305.9, "r²SCAN-D4": 291.4, "ωB97M(2)": 320.5, "CCSD(T)": 318.0}, {"member": "GaEtCl2 (X = Cl)", "ωB97M-V": 423.9, "PBE0-D3(BJ)": 418.7, "r²SCAN-D4": 419.5, "ωB97M(2)": 427.0, "CCSD(T)": 424.7}], "agreement": {"margin": 4.0, "all methods": {"on_each_member's_sign": {"agree": 3, "disagree": 0}, "on_each_pair's_order": {"agree": 3, "disagree": 0}}, "PBE0-D3(BJ) against ωB97M-V": {"on_each_member's_sign": {"agree": 3, "disagree": 0}, "on_each_pair's_order": {"agree": 3, "disagree": 0}, "mean_difference": -9.97, "mean_absolute_difference_as_percent_of_the_mean_size": 2.8, "mean_absolute_difference_in_changes_between_members_as_percent_of_their_mean_size": 8.1}, "r²SCAN-D4 against ωB97M-V": {"on_each_member's_sign": {"agree": 3, "disagree": 0}, "on_each_pair's_order": {"agree": 3, "disagree": 0}, "mean_difference": -13.3, "mean_absolute_difference_as_percent_of_the_mean_size": 3.7, "mean_absolute_difference_in_changes_between_members_as_percent_of_their_mean_size": 19.5}, "ωB97M(2) against ωB97M-V": {"on_each_member's_sign": {"agree": 3, "disagree": 0}, "on_each_pair's_order": {"agree": 3, "disagree": 0}, "mean_difference": 2.97, "mean_absolute_difference_as_percent_of_the_mean_size": 0.8, "mean_absolute_difference_in_changes_between_members_as_percent_of_their_mean_size": 1.7}, "CCSD(T) against ωB97M-V": {"on_each_member's_sign": {"agree": 3, "disagree": 0}, "on_each_pair's_order": {"agree": 3, "disagree": 0}, "mean_difference": 2.0, "mean_absolute_difference_as_percent_of_the_mean_size": 0.6, "mean_absolute_difference_in_changes_between_members_as_percent_of_their_mean_size": 2.9}}}, {"quantity": "the length of the bond that breaks, in Å", "methods_and_checks": ["Relaxed in PBE0-D3(BJ), in the DFT code. On 33 measured gas-phase bond lengths, PBE0-D3(BJ) is off by a mean of 0.009 Å (0.5%), and passes the marks that were set beforehand."], "members": [{"member": "GaH2Et (X = H)", "PBE0-D3(BJ)": 1.562}, {"member": "GaMe2Et (X = Me)", "PBE0-D3(BJ)": 1.966}, {"member": "GaEtCl2 (X = Cl)", "PBE0-D3(BJ)": 2.134}]}]}